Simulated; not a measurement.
{"formula": "K2CeTbTe4", "space_group": "P2/m", "property": "relaxed structure and formation energy", "method": {"name": "r²SCAN+rVV10", "program": "our DFT code"}, "notes": ["A learned potential took the relaxation's first steps, and DFT finished it. No distortion of lower symmetry was looked for, except any that an order of spins or orbitals brings, so the crystal may be unstable against one.", "The values with spin–orbit coupling rest on a further run, with no atom moved and the spins started along c. All the others leave it out. In our tests on six compounds, our DFT code and VASP differed by 0.01 eV per atom on average in the coupling's effect on the formation energy.", "The hull is built from a list of measured and predicted phases of these elements, in the same method. Most of those were relaxed by a learned potential and then loosely by DFT, which in a few left the potential's cell as it was.", "A label such as K1 counts that element's sites, in the structure's order.", "The formation energy is relative to bcc K, fcc Ce, hcp Tb (taken without spin, though weak 5d moments would lower that metal by about 20 meV per atom in r²SCAN with 4f frozen) and trigonal Te.", "Our list of phases has no other structure of this formula, so none was compared.", "Tb is calculated as trivalent, with its 4f electrons held in the core, so their moment and levels are left out. Its PAW file is pslibrary's, regenerated with an added f projector that was set by agreement with VASP.", "Holding 4f in the core leaves false steps in formation energy from one lanthanide to the next. The energy above the hull mostly cancels these steps. r²SCAN leaves the 4f electron of trivalent Ce at the Fermi level, which can make an insulator a metal. A partly filled 4f shell has several states in r²SCAN, and a calculation can end in one that is up to 0.1 eV per atom above the lowest. A frozen 4f shell overstates the lanthanides' contraction. In our r²SCAN tests against measured cells, insulators' volumes were typically 2% too large with Pr or Nd and 1 to 2% too small with Dy to Tm, against 0.5% too large with Y, La or Lu.", "Its gap is called direct or indirect in the zone of the magnetic cell, which is twice as large as the crystal's primitive cell and folds its bands.", "Its values with spin–orbit coupling are our DFT code's without it, plus the changes that VASP finds in r²SCAN, since our DFT code can't add it with our PAW files that hold 4f electrons in the core.", "r²SCAN+rVV10 can choose the wrong magnetic order, or give one to a crystal that really has none.", "The moment on Ce is the spin alone, without the orbital moment, which opposes the spin and is usually larger."], "caution": "Some of these results are doubtful; see the notes after them.", "values": {"formation_energy_eV_per_atom": -1.661, "energy_above_hull_meV_per_atom": 3, "band_gap_eV": 1.01, "gap_is_direct": true, "least_direct_gap_eV": 1.01, "density_g_per_cm3": 5.07, "volume_Å3_per_atom": 36.37, "magnetic_order_without_the_4f_moments_of_Tb": "antiferromagnetic", "kind_of_order_is_decided_in_this_method": false, "net_moment_without_the_4f_moments_of_Tb_μB_per_formula_unit": 0.0, "formation_energy_with_spin_orbit_eV_per_atom": -1.647, "band_gap_with_spin_orbit_eV": 0.96, "dimensions_of_bonding": 3, "is_polar": false, "nearest_neighbours_Å": {"Tb–Te": 3.11, "Ce–Te": 3.19, "K–Te": 3.46}, "neighbours": {"K1": "6 Te at 3.53 Å [KTe₆ octahedron, angles 80 to 100°]", "K2": "6 Te at 3.46 Å [KTe₆ octahedron, angles 80 to 100°]", "Ce": "6 Te (4 at 3.19 and 2 at 3.20 Å) [CeTe₆ octahedron, angles 86 to 94°]", "Tb": "6 Te (2 at 3.11 and 4 at 3.12 Å) [TbTe₆ octahedron, angles 86 to 94°]", "Te1": "1 Tb at 3.11 Å, 2 Ce at 3.19 Å and 3 K (2 at 3.46 and 1 at 3.53 Å)", "Te2": "2 Tb at 3.12 Å, 1 Ce at 3.20 Å and 3 K (1 at 3.46 and 2 at 3.53 Å)"}, "lowest_mixture_of_other_formulas": [{"formula": "KCeTe2", "space_group": "R-3m", "share_of_atoms": 0.5, "formation_energy_eV_per_atom": -1.666, "structure_is_by_analogy": true}, {"formula": "KTbTe2", "space_group": "R-3m", "share_of_atoms": 0.5, "formation_energy_eV_per_atom": -1.663, "structure_is_by_analogy": true}], "energy_above_that_mixture_meV_per_atom": 3}, "structure": {"cell": {"a": 7.897, "b": 4.555, "c": 8.506, "beta": 107.98}, "sites": [["K", "1a", 0, 0, 0], ["K", "1e", 0.5, 0.5, 0], ["Ce", "1f", 0, 0.5, 0.5], ["Tb", "1g", 0.5, 0, 0.5], ["Te", "2m", 0.2469, 0, 0.7171], ["Te", "2n", 0.2696, 0.5, 0.2866]], "relaxed_in": "r²SCAN+rVV10", "before_relaxation": {"source": "a calculated one from the Alexandria database", "space_group": "P2/m", "cell": {"a": 7.948, "b": 4.588, "c": 8.644, "beta": 107.8}, "sites": [["K", "1a", 0, 0, 0], ["K", "1e", 0.5, 0.5, 0], ["Ce", "1f", 0, 0.5, 0.5], ["Tb", "1g", 0.5, 0, 0.5], ["Te", "2m", 0.2444, 0, 0.7129], ["Te", "2n", 0.2701, 0.5, 0.29]]}}, "notes_on_the_results": {"notes": ["Through its 6 Te, Ce shares edges with 2 Ce and 4 Tb. Through its 6 Te, Tb shares edges with 4 Ce and 2 Tb. That count leaves out K.", "The magnetic order is undecided, since the lowest states are too close to rank with confidence.", "In VASP's r²SCAN, the gap with spin–orbit coupling is 0.97 eV, against 1.01 eV without it.", "Beside the open 4f shell of trivalent Ce, the gap in r²SCAN+rVV10 usually opens at the 4f levels, and one of this size was typically a third of HSE06's in our tests."], "on_the_method": {"known_error": "On compounds with a large volume per atom in our tests, it missed measured formation enthalpies by 0.06 eV per atom and volumes by 1.7% on average. Its competing phases and elements may have used any of our builds. Put on one zero, their energies agreed within 0.13 meV per atom in nine of ten, but about one magnetic run in fifty ended in another state."}}, "run_times": {"relaxation_and_ground_state": ["The learned potential PET-OMat, first guess at the structure, which DFT may not use (8 atoms): 10 s on 4 vCPUs (AMD EPYC).", "Our DFT code, r²SCAN+rVV10 single point, 6 runs (8 atoms, spin-polarised): from 19 s (48 k-points, light settings) to 2.6 min (32 k-points) on 4 vCPUs (AMD EPYC), summing to 4.7 min.", "Our DFT code, r²SCAN+rVV10 single point, 9 runs (spin-polarised): from 14 s (16 atoms, 3×3×3 k-mesh, light settings) to 2.7 min (16 atoms, 72 k-points) on 16 vCPUs, summing to 8.5 min.", "Our DFT code, r²SCAN+rVV10 relaxation, 5 runs (spin-polarised): from 96 s (8 atoms, 140 k-points, 2 steps) to 5.5 min (16 atoms, 16 k-points, 3 steps) on 16 vCPUs (Intel Xeon), summing to 14 min.", "Our DFT code, r²SCAN+rVV10 relaxation (16 atoms, 72 k-points, spin-polarised, 2 steps): 2.5 min on 32 vCPUs (AMD EPYC).", "Our DFT code, r²SCAN+rVV10 single point (8 atoms, 48 k-points, light settings): 5 s on 4 vCPUs (AMD EPYC).", "Our DFT code, r²SCAN+rVV10 single point with band energies, 2 runs (16 atoms, 72 k-points, spin-polarised): 58 s (bands at 36 k-points) and 70 s (bands at 66 k-points) on 16 vCPUs (AMD EPYC)."]}}